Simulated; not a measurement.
{"formula": "Mg4Ni5Sb4", "space_group": "R3m", "property": "electric field gradients and quadrupole couplings", "method": {"name": "r²SCAN", "program": "our DFT code", "known_error": "In our tests on 74 crystals, 83 quadrupole couplings of various elements lay typically 10% from the measured ones, and within 25% four times in five, though small ones can be far off."}, "notes": ["The gradients are for atoms at rest. Vzz is the tensor's principal value of largest size. A coupling is the size of eQVzz/h, for the isotope's tabulated quadrupole moment Q (Stone, IAEA, INDC(NDS)-0833, 2021). A site's number counts its element's sites in the structure's order.", "Spin–orbit coupling is left out, which can move the gradients at and beside Sb. In our tests it moved some heavy elements' by next to nothing, and Bi's in Bi₂Se₃ by over half."], "caution": "Some of these results are doubtful; see the notes after them.", "values": {"sites": {"Mg1": {"Vzz_1e21_V_per_m2": -1.24, "asymmetry": 0.0, "isotope": "25Mg", "quadrupole_coupling_size_MHz": 5.97, "highest_NQR_line_MHz": 1.79}, "Mg2": {"Vzz_1e21_V_per_m2": 1.19, "asymmetry": 0.0, "isotope": "25Mg", "quadrupole_coupling_size_MHz": 5.74, "highest_NQR_line_MHz": 1.72}, "Mg3": {"Vzz_1e21_V_per_m2": 0.26, "asymmetry": 0.0, "isotope": "25Mg", "quadrupole_coupling_size_MHz": 1.25, "highest_NQR_line_MHz": 0.376}, "Mg4": {"Vzz_1e21_V_per_m2": 0.07, "asymmetry": 0.0, "isotope": "25Mg", "quadrupole_coupling_size_MHz": 0.352, "highest_NQR_line_MHz": 0.106}, "Ni1": {"Vzz_1e21_V_per_m2": 0.0}, "Ni2": {"Vzz_1e21_V_per_m2": -2.28, "asymmetry": 0.0, "isotope": "61Ni", "quadrupole_coupling_size_MHz": 8.94, "highest_NQR_line_MHz": 4.47}, "Ni3": {"Vzz_1e21_V_per_m2": 1.88, "asymmetry": 0.0, "isotope": "61Ni", "quadrupole_coupling_size_MHz": 7.37, "highest_NQR_line_MHz": 3.69}, "Ni4": {"Vzz_1e21_V_per_m2": 1.1, "asymmetry": 0.0, "isotope": "61Ni", "quadrupole_coupling_size_MHz": 4.3, "highest_NQR_line_MHz": 2.15}, "Ni5": {"Vzz_1e21_V_per_m2": null}, "Sb1": {"Vzz_1e21_V_per_m2": -1.74, "asymmetry": 0.0, "Vzz_axis": "along c (towards a neighbouring Ni)", "isotope": "121Sb", "quadrupole_coupling_size_MHz": 22.9, "highest_NQR_line_MHz": 6.86}, "Sb2": {"Vzz_1e21_V_per_m2": 6.18, "asymmetry": 0.0, "Vzz_axis": "along c (towards a neighbouring Ni)", "isotope": "121Sb", "quadrupole_coupling_size_MHz": 81.1, "highest_NQR_line_MHz": 24.3}, "Sb3": {"Vzz_1e21_V_per_m2": -0.56, "asymmetry": 0.0, "Vzz_axis": "along c (towards a neighbouring Ni)", "isotope": "121Sb", "quadrupole_coupling_size_MHz": 7.36, "highest_NQR_line_MHz": 2.21}, "Sb4": {"Vzz_1e21_V_per_m2": -2.67, "asymmetry": 0.0, "Vzz_axis": "along c (towards a neighbouring Ni)", "isotope": "121Sb", "quadrupole_coupling_size_MHz": 35.0, "highest_NQR_line_MHz": 10.5}}}, "structure": {"cell": {"a": 4.289, "c": 41.778}, "sites": [["Mg", "3a", 0, 0, 0], ["Mg", "3a", 0, 0, 0.2446], ["Mg", "3a", 0, 0, 0.497], ["Mg", "3a", 0, 0, 0.7477], ["Ni", "3a", 0, 0, 0.0605], ["Ni", "3a", 0, 0, 0.3087], ["Ni", "3a", 0, 0, 0.5614], ["Ni", "3a", 0, 0, 0.8101], ["Ni", "3a", 0, 0, 0.935], ["Sb", "3a", 0, 0, 0.1227], ["Sb", "3a", 0, 0, 0.373], ["Sb", "3a", 0, 0, 0.6233], ["Sb", "3a", 0, 0, 0.8714]], "relaxed_in": "r²SCAN", "starting_structure": "a calculated one from the Open Quantum Materials Database"}, "ground_state": {"method": "r²SCAN", "program": "our DFT code", "energy_above_hull_meV_per_atom": 30, "magnetic_order": "none"}, "notes_on_the_results": {"notes": ["In 10²¹ V/m², Vzz comes out as +0.3 (asymmetry 0.00) at Ni5. That isn't given as a value, since it changes much with the k-points.", "At Sb3, a coarser mesh of k-points changes the gradient by 7%.", "By Löwdin's projections, Sb1's p orbital along the axis of Vzz holds 1.42 electrons, and the two across it 1.41 each on average; Sb2's p orbital along the axis of Vzz holds 1.38 electrons, and the two across it 1.44 each on average; Sb4's p orbital along the axis of Vzz holds 1.40 electrons, and the two across it 1.41 each on average. These counts move charge from anions to cations, so they compare only between sites with like neighbours, and to about 0.03 electron. In our tests an imbalance of under 0.2 electron followed the gradient poorly.", "At Ni1, Vzz is under 0.005 in size, and is counted as zero.", "The gradient at Ni2, Ni3 and Ni4 is less sure than the known error says. In our repeats of gradients over 0.3 × 10²¹ V/m² that passed our other checks, our DFT code's and VASP's sizes differed by over a quarter at 17 of 48 sites of Ni and 12 of 44 of Ir, against 4% of all others.", "At Mg1, Mg2, Mg3, Mg4, Ni2, Ni3 and Ni4, a coarser mesh of k-points may change the gradient by up to a quarter, or by 0.04 × 10²¹ V/m² where it is small."]}, "run_times": {"this_property": ["Our DFT code, r²SCAN single point with electric field gradients (13 atoms, 1,024 k-points): 28 s on 16 vCPUs (AMD EPYC).", "Our DFT code, r²SCAN single point with electric field gradients (13 atoms, 432 k-points): 43 s on 4 vCPUs (AMD EPYC).", "Our DFT code, r²SCAN single point (13 atoms, 432 k-points): 65 s on 4 vCPUs (AMD EPYC).", "Together these used 15 vCPU-minutes."]}}